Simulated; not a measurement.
{"formula": "CsNiFe2Cl8", "space_group": "C2/m", "property": "electric field gradients and quadrupole couplings", "method": {"name": "r²SCAN+U+rVV10 (U = 2.4 eV on Ni and 2.5 eV on Fe)", "program": "our DFT code", "known_error": "In our tests on 74 crystals, none a known magnet or with a U, 83 quadrupole couplings lay typically 10% from the measured ones, but small ones can be far off, and in four salts with nearly degenerate d orbitals Fe's Mössbauer splittings were mostly 1.6 to 3 times too large."}, "notes": ["The gradients are for atoms at rest. Vzz is the tensor's principal value of largest size. A coupling is the size of eQVzz/h, for the isotope's tabulated quadrupole moment Q (Stone, IAEA, INDC(NDS)-0833, 2021). A site's number counts its element's sites in the structure's order.", "The gradient at Ni is less sure than the known error says. In our repeats of gradients over 0.3 × 10²¹ V/m² that passed our other checks, our DFT code's and VASP's sizes differed by over a quarter at 17 of 48 sites of Ni and 12 of 44 of Ir, against 4% of all others.", "The gradients are those of the magnetic state, whose order, uneven filling of the orbitals or slight distortion can give a site a gradient or an asymmetry that the structure's symmetry forbids. Where it makes a site's atoms differ, the largest is given. An NQR line leaves out the hyperfine field of that order, which would split it.", "The remaining notes are on the crystal's structure and ground state.", "r²SCAN+U+rVV10 can choose the wrong magnetic order, or give one to a crystal that really has none."], "caution": "Some of these results are doubtful; see the notes after them.", "values": {"sites": {"Cs": {"Vzz_1e21_V_per_m2": -7.06, "asymmetry": 0.77, "isotope": "133Cs", "quadrupole_coupling_size_MHz": 0.586, "highest_NQR_line_MHz": 0.117}, "Ni": {"Vzz_1e21_V_per_m2": -1.58, "asymmetry": 0.21, "isotope": "61Ni", "quadrupole_coupling_size_MHz": 6.19, "highest_NQR_line_MHz": 3.12}, "Fe": {"Vzz_1e21_V_per_m2": 10.6, "asymmetry": 0.39}, "Cl1": {"Vzz_1e21_V_per_m2": 10.5, "asymmetry": 0.73, "Vzz_axis": "at 28° to its shortest bond (to Fe)", "isotope": "35Cl", "quadrupole_coupling_size_MHz": 20.7, "highest_NQR_line_MHz": 11.2}, "Cl2": {"Vzz_1e21_V_per_m2": 8.98, "asymmetry": 0.29, "Vzz_axis": "towards a neighbouring Fe", "isotope": "35Cl", "quadrupole_coupling_size_MHz": 17.7, "highest_NQR_line_MHz": 8.99}, "Cl3": {"Vzz_1e21_V_per_m2": 11.1, "asymmetry": 0.59, "Vzz_axis": "at 29° to its shortest bond (to Fe)", "isotope": "35Cl", "quadrupole_coupling_size_MHz": 21.8, "highest_NQR_line_MHz": 11.5}}}, "structure": {"cell": {"a": 10.187, "b": 6.896, "c": 9.365, "beta": 101.57}, "sites": [["Cs", "2a", 0, 0, 0], ["Ni", "2c", 0, 0, 0.5], ["Fe", "4i", 0.3949, 0, 0.6955], ["Cl", "4i", 0.2322, 0, 0.4916], ["Cl", "4i", 0.327, 0, 0.9067], ["Cl", "8j", 0.0374, 0.2454, 0.6882]], "relaxed_in": "r²SCAN+U+rVV10 (U = 2.4 eV on Ni and 2.5 eV on Fe)", "starting_structure": "a calculated one from the Alexandria database"}, "ground_state": {"method": "r²SCAN+U+rVV10", "program": "our DFT code", "energy_above_hull_meV_per_atom": 99, "magnetic_order": "ferrimagnetic", "kind_of_order_is_decided_in_this_method": false}, "notes_on_the_results": {"notes": ["By Löwdin's projections, Cl1's p orbital along the axis of Vzz holds 1.76 electrons, and the two across it 1.90 each on average; Cl2's p orbital along the axis of Vzz holds 1.76 electrons, and the two across it 1.89 each on average; Cl3's p orbital along the axis of Vzz holds 1.76 electrons, and the two across it 1.90 each on average. These counts move charge from anions to cations, so they compare only between sites with like neighbours, and to about 0.03 electron. In our tests an imbalance of under 0.2 electron followed the gradient poorly.", "At Cs, Ni and Fe, a coarser mesh of k-points may change the gradient by up to a quarter, or by 0.04 × 10²¹ V/m² where it is small.", "The remaining notes are on the crystal's structure and ground state.", "The magnetic order is undecided, since the lowest states are too close to rank with confidence.", "The electrons with a U may settle in several states, and this is the lowest that a search found in this cell.", "The ground state's Fermi level lies about 0.1 eV above a gap of about 1.2 eV, with 1 electron between them for every 12 atoms, and about 0.1 eV below a gap of about 1.5 eV, with 1 hole between them for every 12 atoms.", "The crystal comes out as a metal with its U, which suits insulators: a U favours moments, and an order of charges or orbitals that would open a gap can be missed."]}, "run_times": {"this_property": ["Our DFT code, r²SCAN+U+rVV10 single point with electric field gradients, 2 runs (12 atoms, spin-polarised): 1.9 min (288 k-points) and 5.0 min (720 k-points) on 16 vCPUs (Intel Xeon).", "Our DFT code, r²SCAN+U+rVV10 single point (12 atoms, 288 k-points, spin-polarised): 85 s on 16 vCPUs (Intel Xeon).", "Together these used 2.2 vCPU-hours."]}}